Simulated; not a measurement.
{"formula": "Fr2RbYF6", "space_group": "Fm-3m", "property": "spin–orbit splittings at the band edges", "method": {"name": "r²SCAN with spin–orbit coupling", "program": "dft", "known_error": "In our tests on 11 semiconductors with no atom heavier than tellurium, r²SCAN's split-off energies were typically 5% under the measured ones (in Carrier and Wei, arXiv:cond-mat/0403409), while its gaps are usually too narrow, and its spin splittings have had only one test against measurement (Sakano et al., arXiv:1205.3005)."}, "notes": ["The bands, and so the gap, were made self-consistent with spin–orbit coupling, with no atom moved.", "The crystal has an inversion, which with time reversal keeps every level twofold, so no band's spins are split.", "The remaining notes are on the crystal's structure and ground state.", "Nearly all the compounds of Fr from which the hull is built are copies of like elements' compounds, so a missing competing phase is likelier than usual.", "The gap of a halide in r²SCAN is typically 25 to 35% too narrow, by our tests."], "structure": {"cell": {"a": 9.707}, "sites": [["Fr", "8c", 0.25, 0.25, 0.25], ["Rb", "4a", 0, 0, 0], ["Y", "4b", 0.5, 0.5, 0.5], ["F", "24e", 0.2767, 0, 0]], "relaxed_in": "r²SCAN", "starting_structure": "a guess, made by putting other elements into another crystal's structure, with its cell estimated from like compounds, by learned potentials and a fit to DFT's volumes"}, "values": {"r²SCAN_gap_without_the_coupling_eV": 6.89, "r²SCAN_gap_with_the_coupling_eV": 6.87, "valence_top_at": "X", "conduction_bottom_at": "Γ", "valence_spin_splitting_meV": 0, "valence_spin_splitting_coefficient_α_eV_Å": 0, "conduction_spin_splitting_meV": 0, "conduction_spin_splitting_coefficient_α_eV_Å": 0}, "ground_state": {"method": "r²SCAN", "program": "dft", "energy_above_hull_meV_per_atom": 0, "magnetic_order": "none"}, "notes_on_the_results": {"notes": ["Without the coupling, neither edge is a threefold level that lies clear of the other bands, so no split-off energy is given."]}, "run_times": {"this_property": ["r²SCAN+SOC single point with band energies (10 atoms, 4×4×4 k-mesh, with a search for the band edges over many further k-points): 28 s on 16 vCPUs (AMD EPYC)."]}}